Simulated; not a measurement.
{"formula": "KMnVCl6", "space_group": "P312", "property": "magnetic ordering temperature, exchange couplings and magnons", "method": {"name": "r²SCAN+U+rVV10 (U = 1.7 eV on Mn and 1 eV on V) fit to collinear orders' energies, with a classical Monte Carlo", "program": "The DFT code and UppASD 6.0.2", "known_error": "On oxides and fluorides with a U it was mostly too low, and came within a quarter of the measured ordering temperature for 7 of 9 in our first test but only 1 of 11 in a second, where it gave 0.1 to 2 times the measured one, and it was far too high for a ferromagnetic iodide."}, "notes": ["These values belong to the calculated collinear order, which may well not be the real one, and another order would have others.", "The couplings are from the energies of collinear orders, with the relaxed crystal held. 13 runs were made, in cells of up to 18 atoms. The k-meshes have 18 to 64 points.", "The Curie–Weiss temperature is much rougher than an ordering temperature, and can have the wrong sign where couplings compete.", "A coupling's neighbours are the number of such pairs that an atom of its first site has, on average.", "With a U the couplings and magnons may still be too strong. Classical spins order too low, which can hide that in the temperature.", "The remaining notes are on the crystal's structure and ground state.", "In our tests on five chlorides and bromides, the gap in r²SCAN with a U was up to 1.5 eV too narrow.", "r²SCAN+U+rVV10 can choose the wrong magnetic order, or give one to a crystal that really has none."], "caution": "Some of these results are doubtful; see the notes after them.", "values": {"curie_temperature_K": 7.5, "mean_field_temperature_K": 22, "curie_weiss_temperature_K": 15, "model_keeps_the_order": true, "magnon_bandwidth_meV": 7.9, "mean_spins_with_what_they_induce_μB": {"Mn": 5.0, "V": 2.0}, "chief_couplings": [{"pair": "Mn–V", "distance_Å": 3.69, "neighbours": 3, "J_meV": 1.91}, {"pair": "Mn–V", "distance_Å": 7.38, "neighbours": 3, "J_meV": -0.02}, {"pair": "Mn–Mn", "distance_Å": 6.39, "neighbours": 6, "J_meV": -0.03}]}, "structure": {"cell": {"a": 6.394, "c": 6.761}, "sites": [["K", "1a", 0, 0, 0], ["Mn", "1d", "1/3", "2/3", 0.5], ["V", "1f", "2/3", "1/3", 0.5], ["Cl", "6l", 0.3713, 0.0162, 0.2964]], "relaxed_in": "r²SCAN+U+rVV10 (U = 1.7 eV on Mn and 1 eV on V)", "starting_structure": "a calculated one from the Alexandria database"}, "ground_state": {"method": "r²SCAN+U+rVV10", "program": "dft", "energy_above_hull_meV_per_atom": 17, "magnetic_order": "ferromagnetic", "kind_of_order_is_decided_in_this_method": false}, "notes_on_the_results": {"notes": ["They are fitted to E = −Σ J e·e over pairs of unit vectors, so a positive J favours parallel spins. There are 6 couplings, out to 7.4 Å, which take in those of longer bonds. Of the couplings, 3 are too small to tell from none, and taken as none. The fit misses the energies by 0.01 meV per spin, where those energies span 5.7 meV per spin.", "All of one atom's couplings add up to: Mn +5.51, V +5.67 meV.", "In the model this order is stable against every small turn, so no spiral, canting or other order lies lower.", "In one direction its order has next to no stiffness, since its layers or chains are hardly coupled or since couplings cancel, and a lone layer or chain of such spins never quite orders. So the Monte Carlo's figure is only an estimate: the temperature at which the order spreads across the finite sample that was simulated, or across one of its layers. Whether and where the real crystal orders would depend on its anisotropy and on quantum fluctuations, which are left out.", "The magnons are from linear spin-wave theory without anisotropy, and some spins twist almost freely, at least in one direction, so no stiffness is given for the long waves.", "With the same couplings, quantum spins that all had one S would have mean-field and Curie–Weiss temperatures (S + 1)/S times as large as these classical ones. But the model's moments differ in size, and if the real spins do too, no such factor holds.", "The remaining notes are on the crystal's structure and ground state.", "The magnetic order is undecided, since the lowest states are too close to rank with confidence.", "The gap depends on the order: in r²SCAN+U+rVV10 and on the same k-points, another state, with opposed spins and no net moment, has a gap that is 0.06 eV wider."]}, "run_times": {"this_property": ["r²SCAN+U+rVV10 single point, 4 runs (18 atoms, 24 k-points, spin-polarised): 13 to 29 s each on 16 vCPUs (Intel Xeon), summing to 76 s.", "r²SCAN+U+rVV10 single point, 9 runs (spin-polarised): from 18 s (9 atoms, 4×4×4 k-mesh) to 64 s (18 atoms, 18 k-points) on 4 vCPUs (Intel Xeon), summing to 5.5 min.", "UppASD, classical Heisenberg Monte Carlo temperature scan with the model's ground state and spin waves (2 spins and 9 couplings per cell, supercells of some thousands of spins): 44 s on 16 vCPUs (AMD EPYC).", "Together these used 54 vCPU-minutes."]}}